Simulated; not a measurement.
{"formula": "ScCr6P4", "space_group": "P-6m2", "property": "a calculation that gave no result", "of": {"calculation": "magnetocrystalline anisotropy", "settings": {"functional": "r2SCAN", "self-consistent": false}}, "method": {"name": "magnetocrystalline anisotropy, for the crystal as relaxed in r²SCAN", "program": "dft"}, "notes": ["The remaining notes are on the crystal's structure and ground state.", "r²SCAN puts the magnetic metals Cr, Fe and Co too low in energy beside many of their compounds, so one that has been made can seem unstable, most of all where that element is among its competing phases.", "r²SCAN can give a metal moments that are too large, or that the real one lacks, and can choose the wrong order.", "r²SCAN's large moments on Cr made several metals' volumes over 5% too large in our tests."], "caution": "The crystal's structure or ground state is in some doubt; see the notes after the results.", "structure": {"cell": {"a": 7.053, "c": 3.536}, "sites": [["Sc", "1a", 0, 0, 0], ["Cr", "3j", 0.5388, 0.4612, 0], ["Cr", "3k", 0.2061, 0.7939, 0.5], ["P", "1c", "1/3", "2/3", 0], ["P", "3k", 0.8251, 0.1749, 0.5]], "relaxed_in": "r²SCAN", "starting_structure": "a guess, made by putting other elements into a structure that a learned potential had relaxed, and scaling its cell"}, "ground_state": {"method": "r²SCAN", "program": "dft", "energy_above_hull_meV_per_atom": 21, "magnetic_order": "antiferromagnetic"}, "notes_on_the_results": {"notes": ["The anisotropy is not settled, since the spins' response to spin–orbit coupling comes out unstable. An unstable response may be the method's fault, or the calculated collinear order may be no minimum.", "The remaining notes are on the crystal's structure and ground state.", "A non-collinear magnetic order, of which none was calculated, is likely to be lower.", "In its magnetic order, a distortion strains the crystal by up to 0.4% and shifts atoms by up to 0.08 Å, which is averaged out in the structure that is given."]}, "run_times": {"this_calculation": ["r²SCAN single point with force-theorem magnetic anisotropy, stopped by an error, 3 runs (22 atoms, 162 k-points, spin-polarised): 2.5 to 4.2 min each on 16 vCPUs, summing to 9.2 min."]}}